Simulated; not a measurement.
{"material": "amorphous SiO₂/largely crystalline HfO₂ with an oxide layer of 75% Tb and 25% Ti", "family": "dipole layers between amorphous silica and largely crystalline hafnia", "design": {"dopant": "Ti", "codopant": "Tb", "share": 75}, "added_cations_1e14_per_cm2": {"Tb": 5.44, "Ti": 1.81}, "method": "Learned potentials made this structure. NEP89 quenched the two films, and PET-MAD relaxed them, and then, with every mass set to 25 u, melted the middle of the stack at 5000 K, held it at 3200 K for 4.5 ps, cooled it to 1400 K in 9 ps and then to 100 K, and relaxed it. r²SCAN in our DFT code at 500 eV (PAW, Γ point, dipole correction) then relaxed it for up to 12 steps, towards 0.12 eV/Å. Atoms tagged 0 stayed where the potentials put them, and those tagged 2 moved as one body. The undoped stacks' and crystalline oxides' values were calculated beforehand in our DFT code, with the same PAW files. A threshold shift is the vacuum step of a blank, which is the same stack with a layer of HfO₂, less this stack's. The learned potential is poor for open 4f shells, so it melted Y in place of Tb, and only the DFT relaxation tells the two apart. There Tb is trivalent, with its 4f electrons held in the core, so their levels are left out of the gap.", "check_against_measurements": "This method missed its check: for six elements, differences between mean shifts were 0.32 V off, where 0.25 was allowed and predicting no change gives 0.44. That supports a large change's direction, and not its size. The other quantities are unchecked. No measured shift was compared for Tb. Measured with Ti alone, in other stacks: about +0.25 V for 1 nm of its oxide (Maeng et al., Applied Physics Letters 96, 082905, 2010).", "limits": "There is no silicon channel, gate metal or fixed charge, and the layer was put at the interface by hand. The potentials have no explicit long-range electrostatics. PET-MAD's energies favour large dipoles more than r²SCAN's do, so it probably exaggerates differences between layers. The slab's free faces can set its gap. The melt's height is fixed by an assumed volume for each oxide, which the added thickness mostly repeats.", "note": "This is one small glass. Its step scatters from glass to glass by 0.6 to 1.2 V, depending on the layer, so only the mean of many is a prediction. A state's shares are as our DFT code divides it among the atoms, and another division would give other shares.", "caution": "Some of these results are doubtful; see the notes after them.", "zero_of_the_shifts": "The blank only adds HfO₂ to HfO₂, which should shift nothing, yet its vacuum step lies 0.26 ± 0.05 V from that of the stack with no layer, for an unknown cause. So the zero of these shifts is unsure by about that much, and those from the blank were mostly more negative than the measured ones. This layer's mean shift is negative from the blank and positive from the stack with no layer, so the calculation doesn't show which way it moves a threshold.", "threshold_shift_of_all_cells_V": {"mean": -0.257, "standard_error": 0.068, "cells": 128, "mean_from_the_stack_with_no_layer": 0.008}, "r2SCAN": {"vacuum_step_hafnia_less_silica_eV": -1.138, "slab_gap_eV": 3.673, "highest_filled_state_shares": {"O": 0.93, "Si": 0.0, "Hf": 0.04, "Ti": 0.0, "Tb": 0.02}, "lowest_empty_state_shares": {"O": 0.22, "Si": 0.02, "Hf": 0.0, "Ti": 0.73, "Tb": 0.03}, "threshold_shift_V": -0.806, "largest_force_left_eV_per_angstrom": 0.108, "dopants": {"Tb": {"effective_coordination_number": 5.39, "oxygen_bond_angstrom": 2.309, "share_of_its_oxygens_on_Si": 0.27, "share_of_its_oxygens_on_Hf": 0.59}, "Ti": {"effective_coordination_number": 3.99, "oxygen_bond_angstrom": 1.842, "share_of_its_oxygens_on_Si": 0.67, "share_of_its_oxygens_on_Hf": 0.0}}, "Si_O_Si_bridges": 43, "oxygens_on_one_Si": 10, "O_O_bonds": 0}, "structure_from_the_learned_potentials": {"cell_angstrom": [10.5, 10.5, 29.0], "elements": "O O O O O Si Si O Si Si Si Si O O O O O O Si O O O Si O Si Si O Si Si O O O O O O Si O O O O Si O O O O Si Si Si O O O Si Si Si O O O O O O O Si O O O Si O O Si Si O O Hf Hf O Hf Hf O Hf O O O O O Hf O O O O Hf O O Hf Hf Hf Hf Hf O Hf O O Hf Hf O O O O O O O O Hf O O Hf O Hf O O O O O Hf O O Hf O O O O O Hf O O O O Hf O Hf O O O Hf O O O O Ti O Tb O Tb O O Tb O Tb Ti O Tb O O Tb O O", "tags": "111000101010110100111100010011000101110011101011010100111101110001110000212121122211121111122121111122212111222222222221211111122122211121121222111111111111111111111", "positions_angstrom": [[7.206, 0.726, 9.377], [1.31, 7.929, 9.376], [1.148, 5.871, 11.062], [3.056, 2.138, 5.218], [9.836, 2.84, 7.51], [6.588, 8.017, 8.467], [0.4, 4.997, 12.196], [6.633, 6.939, 7.263], [2.859, 8.262, 9.243], [5.746, 5.693, 6.775], [5.151, 3.638, 14.315], [9.728, 3.36, 5.956], [9.188, 9.866, 10.427], [7.033, 1.784, 11.76], [7.892, 8.933, 8.313], [1.674, 2.291, 14.654], [4.562, 0.267, 6.385], [6.863, 2.815, 7.451], [8.757, 7.086, 13.323], [1.771, 2.183, 11.936], [6.698, 3.205, 13.999], [6.451, 7.218, 9.875], [1.737, 2.535, 6.051], [1.404, 1.349, 7.128], [3.181, 6.99, 6.631], [0.504, 6.594, 9.741], [0.522, 5.616, 8.46], [4.098, 9.515, 7.252], [9.954, 8.7, 11.214], [5.239, 7.875, 14.705], [2.936, 9.624, 8.403], [5.341, 8.984, 8.141], [10.031, 4.957, 6.081], [9.793, 1.379, 12.358], [1.696, 6.51, 6.229], [0.238, 2.18, 11.298], [3.67, 8.505, 10.639], [3.021, 7.181, 13.559], [3.284, 7.019, 8.265], [5.412, 4.876, 8.136], [4.649, 9.601, 11.455], [0.35, 1.755, 9.715], [9.67, 7.298, 10.353], [1.871, 3.975, 6.82], [3.894, 3.046, 13.403], [6.883, 3.196, 5.856], [4.6, 6.721, 13.756], [2.276, 2.933, 13.287], [3.531, 8.483, 6.129], [4.861, 5.239, 14.398], [0.426, 2.668, 5.096], [6.346, 7.307, 11.493], [5.512, 3.273, 8.251], [0.095, 1.511, 8.083], [10.199, 3.75, 11.432], [9.385, 8.457, 12.707], [5.103, 6.559, 12.196], [1.483, 4.405, 13.275], [6.562, 4.777, 5.726], [4.924, 0.473, 10.68], [7.626, 6.673, 12.233], [8.432, 10.246, 9.053], [9.449, 0.382, 7.985], [4.343, 6.039, 6.05], [8.344, 2.953, 5.248], [6.218, 1.442, 10.441], [5.602, 2.787, 9.77], [9.898, 5.816, 13.235], [0.892, 5.282, 6.921], [4.426, 1.811, 6.009], [4.299, 2.592, 7.432], [5.72, 2.302, 5.161], [7.29, 1.679, 23.474], [0.074, 2.855, 19.706], [2.037, 0.536, 23.894], [0.32, 7.757, 19.736], [3.789, 1.686, 23.474], [7.373, 1.352, 17.97], [9.122, 0.051, 18.492], [2.034, 5.789, 23.902], [0.286, 2.939, 21.895], [9.037, 8.229, 23.843], [5.614, 9.363, 20.145], [3.76, 9.836, 12.787], [3.808, 2.969, 19.794], [5.541, 0.536, 23.897], [3.898, 4.23, 18.218], [4.231, 6.798, 18.063], [2.105, 0.325, 16.422], [7.232, 2.643, 19.749], [8.913, 1.559, 19.982], [0.284, 5.465, 22.087], [3.784, 6.939, 23.472], [1.939, 10.368, 18.396], [9.037, 9.597, 22.365], [5.593, 5.464, 18.691], [7.361, 7.928, 19.77], [5.547, 4.114, 20.287], [8.966, 5.3, 18.31], [0.26, 6.28, 18.138], [9.034, 5.787, 23.904], [0.286, 1.682, 23.475], [5.538, 9.6, 22.369], [5.46, 1.611, 19.67], [5.536, 5.792, 23.901], [2.117, 9.38, 20.241], [7.346, 9.254, 18.144], [1.935, 3.724, 20.199], [7.289, 0.214, 22.076], [5.536, 2.978, 23.849], [9.038, 2.974, 23.857], [2.036, 9.603, 22.365], [2.033, 8.23, 23.837], [0.286, 8.191, 21.885], [7.287, 6.936, 23.474], [0.286, 0.218, 22.079], [9.036, 4.346, 22.382], [7.296, 2.937, 21.896], [5.533, 8.232, 23.843], [3.822, 9.432, 18.221], [3.787, 8.191, 21.885], [3.081, 1.607, 18.549], [2.293, 6.005, 17.673], [2.187, 6.849, 19.675], [0.27, 9.134, 18.302], [5.7, 0.004, 18.349], [10.178, 3.624, 17.923], [7.291, 8.186, 21.887], [3.786, 5.464, 22.088], [9.248, 2.502, 14.838], [3.79, 0.217, 22.081], [5.537, 4.352, 22.379], [2.038, 2.977, 23.849], [7.079, 3.974, 18.22], [9.051, 6.785, 19.926], [8.96, 4.137, 20.17], [0.285, 6.938, 23.471], [5.59, 6.816, 20.189], [3.889, 8.018, 19.753], [9.035, 0.531, 23.895], [8.991, 9.327, 20.199], [7.288, 5.463, 22.088], [2.034, 4.35, 22.378], [3.788, 2.939, 21.892], [8.626, 4.86, 16.296], [1.896, 4.472, 16.396], [5.46, 10.238, 16.375], [8.085, 1.806, 13.273], [9.217, 10.371, 16.433], [7.324, 9.21, 15.618], [7.237, 6.544, 18.194], [10.458, 4.295, 15.411], [5.035, 3.031, 15.833], [0.996, 9.064, 11.551], [0.224, 0.509, 15.023], [2.275, 7.492, 16.493], [3.55, 9.014, 15.782], [2.263, 8.727, 12.838], [7.698, 0.362, 14.125], [3.01, 2.611, 16.564], [8.3, 7.44, 14.784], [0.432, 1.162, 18.662], [7.456, 2.954, 16.234], [6.087, 8.908, 11.757], [1.55, 9.4, 14.271]]}, "structure_after_r2SCAN": {"cell_angstrom": [10.5, 10.5, 29.0], "elements": "O O O O O Si Si O Si Si Si Si O O O O O O Si O O O Si O Si Si O Si Si O O O O O O Si O O O O Si O O O O Si Si Si O O O Si Si Si O O O O O O O Si O O O Si O O Si Si O O Hf Hf O Hf Hf O Hf O O O O O Hf O O O O Hf O O Hf Hf Hf Hf Hf O Hf O O Hf Hf O O O O O O O O Hf O O Hf O Hf O O O O O Hf O O Hf O O O O O Hf O O O O Hf O Hf O O O Hf O O O O Ti O Tb O Tb O O Tb O Tb Ti O Tb O O Tb O O", "tags": "111000101010110100111100010011000101110011101011010100111101110001110000212121122211121111122121111122212111222222222221211111122122211121121222111111111111111111111", "positions_angstrom": [[7.125, 0.717, 9.278], [1.291, 7.904, 9.354], [1.047, 5.858, 11.077], [3.056, 2.138, 5.218], [9.836, 2.84, 7.51], [6.588, 8.017, 8.467], [0.316, 4.925, 12.181], [6.633, 6.939, 7.263], [2.83, 8.254, 9.228], [5.746, 5.693, 6.775], [4.99, 3.468, 14.279], [9.728, 3.36, 5.956], [9.064, 9.878, 10.442], [6.984, 1.707, 11.668], [7.892, 8.933, 8.313], [1.446, 2.056, 14.537], [4.562, 0.267, 6.385], [6.863, 2.815, 7.451], [8.69, 7.025, 13.287], [1.678, 2.091, 11.86], [6.512, 2.991, 13.941], [6.415, 7.219, 9.862], [1.737, 2.535, 6.051], [1.404, 1.349, 7.128], [3.181, 6.99, 6.631], [0.456, 6.595, 9.735], [0.522, 5.616, 8.46], [4.098, 9.515, 7.252], [9.87, 8.704, 11.179], [5.131, 7.675, 14.69], [2.936, 9.624, 8.403], [5.341, 8.984, 8.141], [10.031, 4.957, 6.081], [9.699, 1.306, 12.329], [1.696, 6.51, 6.229], [0.139, 2.116, 11.279], [3.608, 8.47, 10.641], [2.947, 7.104, 13.495], [3.284, 7.019, 8.265], [5.412, 4.876, 8.136], [4.579, 9.562, 11.47], [0.305, 1.726, 9.701], [9.611, 7.321, 10.283], [1.871, 3.975, 6.82], [3.718, 2.853, 13.414], [6.883, 3.196, 5.856], [4.501, 6.569, 13.683], [2.108, 2.783, 13.256], [3.531, 8.483, 6.129], [4.706, 5.069, 14.283], [0.426, 2.668, 5.096], [6.275, 7.256, 11.475], [5.512, 3.273, 8.251], [0.095, 1.511, 8.083], [10.114, 3.692, 11.397], [9.348, 8.393, 12.68], [5.044, 6.458, 12.134], [1.376, 4.285, 13.248], [6.562, 4.777, 5.726], [4.869, 0.406, 10.652], [7.573, 6.63, 12.179], [8.393, 10.267, 9.026], [9.449, 0.382, 7.985], [4.343, 6.039, 6.05], [8.344, 2.953, 5.248], [6.141, 1.387, 10.373], [5.538, 2.76, 9.76], [9.798, 5.735, 13.205], [0.892, 5.282, 6.921], [4.426, 1.811, 6.009], [4.299, 2.592, 7.432], [5.72, 2.302, 5.161], [6.881, 1.32, 23.341], [-0.321, 2.555, 19.576], [1.628, 0.176, 23.761], [-0.069, 7.434, 19.594], [3.381, 1.327, 23.341], [6.985, 1.048, 17.91], [8.754, -0.232, 18.406], [1.626, 5.43, 23.769], [-0.122, 2.58, 21.762], [8.628, 7.87, 23.71], [5.21, 9.027, 20.01], [3.668, 9.785, 12.787], [3.421, 2.635, 19.669], [5.133, 0.176, 23.764], [3.54, 3.883, 18.102], [3.852, 6.478, 17.923], [1.721, 0.038, 16.304], [6.848, 2.334, 19.64], [8.54, 1.25, 19.88], [-0.124, 5.105, 21.954], [3.376, 6.58, 23.338], [1.557, 10.044, 18.259], [8.629, 9.238, 22.232], [5.211, 5.136, 18.561], [6.957, 7.621, 19.627], [5.158, 3.785, 20.157], [8.558, 5.012, 18.195], [-0.116, 5.936, 18.001], [8.626, 5.428, 23.771], [-0.122, 1.323, 23.342], [5.13, 9.241, 22.236], [5.079, 1.29, 19.589], [5.128, 5.432, 23.768], [1.72, 9.028, 20.094], [6.952, 8.973, 17.994], [1.54, 3.384, 20.053], [6.881, -0.145, 21.943], [5.128, 2.618, 23.716], [8.629, 2.615, 23.724], [1.628, 9.244, 22.232], [1.625, 7.871, 23.704], [-0.122, 7.831, 21.751], [6.879, 6.577, 23.341], [-0.122, -0.142, 21.946], [8.628, 3.987, 22.249], [6.888, 2.578, 21.762], [5.125, 7.872, 23.71], [3.44, 9.089, 18.07], [3.379, 7.832, 21.752], [2.767, 1.244, 18.415], [1.932, 5.696, 17.551], [1.799, 6.514, 19.538], [-0.13, 8.819, 18.167], [5.291, -0.277, 18.252], [9.691, 3.262, 17.767], [6.883, 7.827, 21.754], [3.377, 5.104, 21.955], [9.051, 2.308, 14.756], [3.382, -0.142, 21.948], [5.128, 3.992, 22.246], [1.63, 2.618, 23.716], [6.728, 3.68, 18.121], [8.656, 6.477, 19.783], [8.568, 3.824, 20.055], [-0.123, 6.579, 23.338], [5.189, 6.481, 20.059], [3.496, 7.683, 19.621], [8.627, 0.171, 23.762], [8.584, 8.999, 20.071], [6.88, 5.104, 21.954], [1.626, 3.991, 22.245], [3.38, 2.58, 21.759], [8.254, 4.635, 16.18], [1.577, 4.121, 16.345], [5.059, 10.087, 16.268], [7.936, 1.666, 13.227], [8.884, 10.247, 16.354], [7.0, 9.035, 15.539], [6.835, 6.252, 18.065], [10.146, 4.126, 15.35], [4.858, 2.886, 15.797], [0.909, 9.101, 11.461], [-0.072, 0.284, 14.878], [1.872, 7.169, 16.352], [3.224, 8.703, 15.678], [2.183, 8.648, 12.718], [7.543, 0.188, 14.027], [2.791, 2.296, 16.429], [8.21, 7.364, 14.739], [0.097, 0.841, 18.627], [7.228, 2.63, 16.188], [6.0, 8.843, 11.798], [1.395, 9.211, 14.14]]}, "notes_on_the_results": {"known_limit": "Where our DFT code holds a lanthanide's 4f shell in the core, it uses pslibrary's PAW files with an added f projector. That projector was set by agreement with VASP, so a repeat in VASP isn't wholly independent. "}, "run_times": ["melt and quench of 2 cells with the learned potential PET-MAD, 64 runs (165 atoms): 2,053 to 5,616 s each on 4 vCPUs (AMD EPYC, Intel Xeon).", "r²SCAN relaxation in our DFT code, 128 runs (165 atoms): 130 to 933 s each on 16 vCPUs (AMD EPYC, Intel Xeon).", "HSE06 single point in our DFT code, 4 runs (165 atoms): 661 to 766 s each on 16 vCPUs (AMD EPYC)."]}